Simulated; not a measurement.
{"formula": "CuSiF6·4H2O", "space_group": "P2_1/c", "property": "effective masses", "method": {"name": "r²SCAN+rVV10 without spin–orbit coupling or phonons, as the bare bands' conductivity masses, averaged over each edge's carriers at 300 K", "program": "The DFT code and BoltzTraP2 26.3.1"}, "notes": ["A carrier's mass is the harmonic mean over directions.", "The distance to the next band is the least at one k-point, among the states within 0.1 eV of the edge.", "A density-of-states mass is that of one band with both spins which would hold as many carriers.", "The moments are held in their order, which a real crystal may have lost at 300 K. Another order, even of nearly the same energy, can halve or double a heavy mass.", "Values are capped at 50 mₑ. A heavier mass is only rough, and the interpolation's noise can make it far too light.", "Coordinates of k are in the reciprocal axes of the conventional cell.", "The remaining notes are on the crystal's structure and ground state.", "Without a U, the gap in r²SCAN+rVV10 of a compound with moments on an open d shell can be several times too narrow.", "r²SCAN+rVV10 can choose the wrong magnetic order, or give one to a crystal that really has none."], "caution": "Some of these results are doubtful; see the notes after them.", "values": {"electron_mass_mₑ": "over 50", "electron_masses_by_direction_mₑ": {"along b": "over 50", "at 21° from [10−1]": "over 50", "at 2° from [101]": "over 50"}, "electron_density_of_states_mass_mₑ": 30, "effective_density_of_conduction_states_at_300_K_per_cm3": 4.2e+21, "conduction_bottom_at": "zone-boundary point k = (0.5, 0.5, −0.5)", "distance_to_the_next_conduction_band_of_its_spin_eV": 0.0, "distance_to_the_conduction_bottom_of_the_other_spin_eV": 3.15, "hole_mass_mₑ": "over 50", "hole_masses_by_direction_mₑ": {"along b": "over 50", "at 3° from c": "over 50", "at 3° from the normal to the bc plane": "over 50"}, "hole_density_of_states_mass_mₑ": 18, "effective_density_of_valence_states_at_300_K_per_cm3": 1.9e+21, "valence_top_at": "Γ", "distance_to_the_next_valence_band_of_its_spin_eV": 0.0, "distance_to_the_valence_top_of_the_other_spin_eV": 0.46}, "structure": {"cell": {"a": 5.157, "b": 9.435, "c": 7.16, "beta": 105.68}, "sites": [["Cu", "2a", 0, 0, 0], ["H", "4e", 0.2457, 0.1224, 0.7826], ["H", "4e", 0.2189, 0.6432, 0.2854], ["H", "4e", 0.2167, 0.7329, 0.4666], ["H", "4e", 0.2433, 0.2227, 0.9554], ["Si", "2d", 0.5, 0, 0.5], ["O", "4e", 0.1103, 0.6644, 0.3749], ["O", "4e", 0.2578, 0.1232, 0.9213], ["F", "4e", 0.2462, 0.1028, 0.5374], ["F", "4e", 0.2971, 0.5614, 0.7929], ["F", "4e", 0.4025, 0.6369, 0.1223]], "relaxed_in": "r²SCAN+rVV10", "starting_structure": "a measured one from the Crystallography Open Database"}, "ground_state": {"method": "r²SCAN+rVV10", "program": "dft", "energy_above_hull_meV_per_atom": 0, "magnetic_order": "ferromagnetic", "kind_of_order_is_decided_in_this_method": false}, "notes_on_the_results": {"notes": ["Electrons, whose edge lies at the zone-boundary point k = (0.5, 0.5, −0.5): 290 mₑ along b, 380 at 21° from [10−1] and 1800 at 2° from [101], with a harmonic mean of 450. Their density-of-states mass, that of one band with both spins which would hold as many carriers as all their valleys do, is 30.3 mₑ. Two bands of one spin meet at the edge, to within 5 meV. The other spin's edge lies about 3.15 eV higher.", "Holes, whose edge lies at Γ: 79 mₑ along b, 80 at 3° from c and 170 at 3° from the normal to the bc plane, with a harmonic mean of 97. Their density-of-states mass, that of one band with both spins which would hold as many carriers as all their valleys do, is 17.6 mₑ. At the edge's own wavevector, the next band of its spin lies 0.05 eV lower. Among the states within 0.1 eV of the edge, that vertical distance falls to zero. The other spin's edge lies about 0.46 eV lower.", "HSE06 puts the valence top at zone-boundary point k = (0.5, 0, 0), so the holes' masses may differ from these.", "The gap of these bands, 1.98 eV, is well under HSE06's, 5.17, but HSE06 can overstate the gaps of such compounds, so either may be the nearer.", "A check of the slopes at some points suggests that the interpolation makes the electrons about 13% too heavy.", "The remaining notes are on the crystal's structure and ground state.", "Its volume ends 6% smaller than in the measured structure from which it began. The calculation leaves out thermal and zero-point expansion.", "The magnetic order is undecided, since the lowest states are too close to rank with confidence."], "on_the_method": {"known_error": "We have no test on magnets or on bands as narrow as its electrons' and holes', whose masses depend strongly on the functional, and whose real carriers often hop as small polarons."}}, "run_times": {"this_property": ["r²SCAN+rVV10 single point with band energies, 4 runs (40 atoms, 120 k-points, spin-polarised): from 15 s (bands at 40 k-points) to 85 s (bands at 320 k-points) on 16 vCPUs, summing to 3.9 min.", "BoltzTraP2, band interpolation and Boltzmann transport (40 atoms, 5 bands, 52 irreducible k-points): 3 s on 4 vCPUs (AMD EPYC).", "Together these used 63 vCPU-minutes."]}}